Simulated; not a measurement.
{"formula": "C4H14F5N2Sc", "space_group": "Ibam", "property": "orbital make-up of the electronic states", "method": {"name": "r²SCAN+rVV10, with Löwdin's projections of the states", "program": "our DFT code", "known_error": "In our tests on 61 crystals, our DFT code and VASP agreed within 0.05 eV on a centre and 1 point on a share nine times in ten, but another choice of orbitals often changes a share by 10 to 60% of itself, and typically moves a centre by 0.1 eV, or by 0.3 for an early metal's d and 0.7 for a metal's p."}, "notes": ["Our DFT code projects the states on free atoms' orbitals, made orthogonal by Löwdin's method, and our own script averages over energy, so counts and shares are approximate.", "A shell's centre is the mean energy of the middle 80% of its filled states, over all its element's atoms, and its marks are the means around their 10% and 90% points. Its count includes its share of the bonds, so a formally empty shell has one too.", "What a shell has below the lowest energy that is counted, as in the 2s bands of N, O and F, is left out, so its count can be short.", "Energies are from the valence-band top, and states are counted down to −12 eV. A shell may have gaps between its marks, so its centre is a mean and needn't be a level. Weight in a distant band can pull a mark far out, and the centre too.", "The shares of the highest filled and the lowest empty state are means over any states that are degenerate with them. Those within 0.3 eV can differ, since a flatter band nearby can outweigh that state.", "The rest of the states lies in shells that aren't named, such as most elements' outer s, or in no orbital, as between the atoms. Most metals' empty p shells aren't projected on, so their neighbours' counts and shares take in part of that weight.", "The d shell of Sc is wide enough to take in part of the neighbours' states, so its weight in the filled states can be too high.", "The remaining notes are on the crystal's structure and ground state.", "The gap in r²SCAN+rVV10 is typically 20 to 30% too narrow, by our tests."], "values": {"filled_shells": {"N 2p": {"electrons_per_atom": 4.1, "centre_eV": -5.2, "lower_mark_eV": -7.6, "upper_mark_eV": -1.3}, "H 1s": {"electrons_per_atom": 0.6, "centre_eV": -4.07, "lower_mark_eV": -8.8, "upper_mark_eV": -0.6}, "Sc 3d": {"electrons_per_atom": 1.0, "centre_eV": -1.87, "lower_mark_eV": -2.9, "upper_mark_eV": -1.0}, "C 2p": {"electrons_per_atom": 3.1, "centre_eV": -2.96, "lower_mark_eV": -7.2, "upper_mark_eV": -0.6}, "F 2p": {"electrons_per_atom": 5.6, "centre_eV": -1.12, "lower_mark_eV": -2.4, "upper_mark_eV": -0.3}}, "shares_within_0.3_eV_of_the_valence_band_top_percent": {"F 2p": 72, "H 1s": 12, "C 2p": 12, "N 2p": 3, "the rest": 1}, "shares_within_0.3_eV_of_the_conduction_band_bottom_percent": {"Sc 3d": 91, "F 2p": 6, "H 1s": 1, "the rest": 1}, "shares_of_the_highest_filled_state_percent": {"F 2p": 54, "H 1s": 21, "C 2p": 20, "N 2p": 4, "the rest": 1}, "shares_of_the_lowest_empty_state_percent": {"Sc 3d": 94, "F 2p": 5, "the rest": 1}}, "structure": {"cell": {"a": 9.098, "b": 11.274, "c": 8.245}, "sites": [["N", "8j", 0.2127, 0.2837, 0], ["H", "8j", 0.2041, 0.1936, 0], ["H", "16k", 0.0066, 0.3046, 0.1075], ["H", "16k", 0.1386, 0.5, 0.1065], ["H", "16k", 0.2309, 0.1887, 0.3967], ["Sc", "4a", 0, 0, 0.25], ["C", "8j", 0.064, 0.3373, 0], ["C", "8j", 0.0757, 0.4714, 0], ["F", "4c", 0, 0, 0], ["F", "16k", 0.1551, 0.1258, 0.2412]], "relaxed_in": "r²SCAN+rVV10", "starting_structure": "a measured one from the Crystallography Open Database"}, "ground_state": {"method": "r²SCAN+rVV10", "program": "our DFT code", "energy_above_hull_meV_per_atom": 44, "magnetic_order": "none"}, "run_times": {"this_property": ["Our DFT code, r²SCAN+rVV10 single point with density of states (52 atoms, 4×4×4 k-mesh, 9×9×9 k-mesh for the density of states): 54 s on 16 vCPUs (AMD EPYC)."]}}